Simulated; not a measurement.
{"formula": "V4MoSe10", "space_group": "R3m", "property": "band gap", "method": {"name": "HSE06, without phonons or spin–orbit coupling", "program": "dft", "known_error": "In our tests on 44 magnetic insulators of 3d metals, HSE06 missed the measured gap, mostly an edge of absorption, by 0.7 eV on average, and was usually too wide."}, "notes": ["The least direct gap is taken within one spin.", "HSE06's band edges were sought on its k-mesh, at points where the ground state's bands lie at or near their edges, and where its own levels pointed to a narrower gap. So a place that symmetry doesn't fix is usually taken from those bands, and is only rough.", "HSE06 can open a false gap in a magnetic chalcogenide, pnictide or intermetallic compound of V, Cr, Fe, Co or Ni that is really a metal, or make a real gap far too wide: in one of our tests three times the measured one.", "Coordinates of k are in the reciprocal axes of the conventional cell.", "The remaining notes are on the crystal's structure and ground state.", "r²SCAN+rVV10 can choose the wrong magnetic order, or give one to a crystal that really has none."], "caution": "The crystal's structure or ground state is in some doubt; see the notes after the results.", "values": {"band_gap_eV": 0.28, "gap_type": "indirect", "valence_top_at": "zone-boundary point k = (0, 0, 1.5)", "conduction_bottom_at": "near k = (0.33, 0.33, 1)", "least_direct_gap_eV": 0.48, "least_direct_gap_at": "near k = (0.33, 0.33, 1)"}, "structure": {"cell": {"a": 3.329, "c": 96.254}, "sites": [["V", "3a", 0, 0, 0], ["V", "3a", 0, 0, 0.2004], ["V", "3a", 0, 0, 0.3998], ["V", "3a", 0, 0, 0.6002], ["Mo", "3a", 0, 0, 0.8003], ["Se", "3a", 0, 0, 0.05], ["Se", "3a", 0, 0, 0.0829], ["Se", "3a", 0, 0, 0.2505], ["Se", "3a", 0, 0, 0.2834], ["Se", "3a", 0, 0, 0.4498], ["Se", "3a", 0, 0, 0.4841], ["Se", "3a", 0, 0, 0.6502], ["Se", "3a", 0, 0, 0.6831], ["Se", "3a", 0, 0, 0.8507], ["Se", "3a", 0, 0, 0.8836]], "relaxed_in": "r²SCAN+rVV10", "starting_structure": "a guess, made by putting other elements into another crystal's structure, and relaxing or resizing it with learned potentials"}, "ground_state": {"method": "r²SCAN+rVV10", "program": "dft", "energy_above_hull_meV_per_atom": 5, "band_gap_eV": 0.11, "magnetic_order": "ferrimagnetic", "kind_of_order_is_decided_in_this_method": false}, "notes_on_the_results": {"notes": ["Both edges belong to the spin of the positive moments.", "The remaining notes are on the crystal's structure and ground state.", "The magnetic order is undecided, since the lowest states are too close to rank with confidence. Its opposed V moments are equal, as in an antiferromagnet, and it counts as ferrimagnetic only because no symmetry relates their sites.", "Calculated moments can open a gap as narrow as this crystal's in one that is really a metal, as r²SCAN's do in TaSe₂, though a real gap may also be wider."]}, "run_times": {"this_property": ["HSE06 single point with band energies, 3 runs (15 atoms, 49 k-points, spin-polarised): from 2.6 min (bands at 5 k-points) to 5.3 min (bands at 7 k-points) on 16 vCPUs (AMD EPYC), summing to 12 min.", "PBEsol+U single point (15 atoms, 25 k-points, spin-polarised): 91 s on 4 vCPUs (AMD EPYC).", "PBEsol+U search for the lowest filling of the orbitals (15 atoms, 25 k-points, spin-polarised, light settings): 24 min on 4 vCPUs (AMD EPYC).", "PBEsol+U single point (15 atoms, 25 k-points, spin-polarised): 34 s on 4 vCPUs (AMD EPYC).", "Together these used 4.9 vCPU-hours."]}}